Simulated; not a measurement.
{"property": "adsorption energy", "adsorbate": "InMe3", "adsorbate_name": "trimethylindium", "adsorbate_formula": "C3H9In", "surface": "bare rutile TiO₂(110)", "series": ["Adsorption of the compounds MMe3 on bare rutile TiO₂(110), changing the central atom M", "Adsorption of InMe3 on the bare (110) faces of rutile oxides, changing the metal", "Adsorption of InMe3 on bare TiO₂ and SrTiO₃, changing the form and face", "Adsorption of InMe3 on rutile TiO₂(110), changing how the surface is ended"], "definition": "The energy of the slab with one adsorbate, less those of the relaxed clean slab and the free adsorbate, so that a negative one means binding. It has no zero-point, thermal or spin–orbit term.", "method": "Plane-wave PAW DFT, with a dipole correction and Gaussian smearing of 0.01 eV, extrapolated to none. r²SCAN+rVV10 relaxed the slabs at a cutoff of 570 eV with a shifted 2×2 mesh. rev-vdW-DF2, RPBE-D3, HSE06-D3 and ωB97M-V are self-consistent single points on those structures, at 510 eV (570 for ωB97M-V). D3 is the dftd3 library's, with zero damping for RPBE and Becke–Johnson damping for HSE06. The free adsorbate is in a box, at Γ, relaxed from a conformer that the learned potential OrbMol chose. The DFT code's cutoffs are the middle of a smooth edge, and its single points have its search for lower electronic states. The slab's runs have no spin, and that with the adsorbate was tested for a magnetic state.", "slab": "The slab was cut from the bulk crystal, with 3 trilayers, of which the lowest is held. Its back has split water, which stands in for the crystal below. Its cell has 78 O, 12 H and 36 Ti, and one adsorbate on one side, which is 0.87 per nm².", "search": "The learned potential PET-MAD with D3 and another learned potential proposed poses from 240 starts and 48 further moves. DFT took a few steps in 13 trials, and went on to relax 7. The search was for the whole molecule, and didn't look for its reactions, whose products may lie much lower. Starts were put in contact, so a barrier may lie between the gas and a structure here.", "known_errors": "Against 25 measured energies of small molecules on bare MgO, TiO₂ and ZnO, r²SCAN+rVV10 passed our check. It missed them by 0.12 eV on average (20% of their mean), always binding too strongly, and changes between like cases by 0.08 eV (23%). The other methods' errors in the energies were 9% in rev-vdW-DF2, 17% in RPBE-D3, 24% in HSE06-D3 and 19% in ωB97M-V. None of those adsorbates had In, so this case counts as unchecked. In 76 adsorptions of molecules on silicon and, less often, its oxide and nitride, mostly weak ones, the mean differences from our values corrected to CCSD(T) were 8% (0.05 eV) for r²SCAN+rVV10, 10% for rev-vdW-DF2, 12% for ωB97M-V, 15% for RPBE-D3 and 17% for HSE06-D3. In 70 random cases, two searches that were at least as thorough as this one differed by over 0.05 eV in five (by up to 1.2 eV, or about 50%), and in a sixth only one of them found a minimum with the molecule whole. So a lower structure is missed in a few per cent or more. In 25 cases, 1.3 to 2 times the area moved the energy by 0.02 eV on average (1%), and 0.19 at most. In 27 cases on nine crystalline faces, a slab half as thick again moved it by 0.01 eV on average (1%) and 0.08 at most, but on rutile TiO₂(110) the thickness moved it by up to 0.3 eV (12%).", "notes": ["Binding on this face swings with the number of layers. On the bare slab, split water is bound about 0.1 eV (8%) more strongly than the mean for six and seven layers, and NH₃ within 2% of it. The slab's highest filled level lies in its lower half, about 0.3 eV inside the upper half's gap."], "doubts": ["Some of these results are doubtful; see the notes after them."], "adsorption_energy_eV": {"r²SCAN+rVV10": -1.05, "rev-vdW-DF2": -0.79, "RPBE-D3": -0.98, "HSE06-D3": -1.16, "ωB97M-V": -1.05}, "agreement": "The 5 functionals agree on the sign. They span 0.37 eV, or 35% of r²SCAN+rVV10's value.", "lower_product_from_another_start": {"about": "So in r²SCAN+rVV10 the whole adsorbate is at best metastable. The barrier to this wasn't calculated and may be high, and other products may lie lower.", "mesh": "This state may have a partly filled band, so it and the clean slab also had single points with a shifted 4×4 mesh. Those move its energy in r²SCAN+rVV10 only by 0.02 eV (1% of the first value), and the first mesh's values are kept.", "binding": "It is split into C2H6In (bonded to the surface's O) and CH3 (bonded to the surface's O). Within the adsorbate 1 In–C bond opened.", "energy_from_the_same_zero_eV": {"r²SCAN+rVV10": -1.52, "rev-vdW-DF2": -1.45, "RPBE-D3": -1.34, "HSE06-D3": -1.08, "ωB97M-V": null}, "why_null": {"ωB97M-V": "This state may have a partly filled band, which a hybrid with full exchange at long range doesn't suit."}}, "log10_of_the_desorption_rate_per_s": {"about": "Only an estimate, which takes the binding energy for the barrier. Its prefactor of 1e16 per second is assumed, and could be off by two or three powers of ten. Each 0.1 eV of error in the energy is about another, and r²SCAN+rVV10 mostly binds too strongly, so the true rate is probably higher, and may lie outside the range. A reaction may come first.", "150 °C": {"r²SCAN+rVV10": 3, "range_over_the_functionals": [2, 7]}, "300 °C": {"r²SCAN+rVV10": 7, "range_over_the_functionals": [6, 9]}}, "in_r²SCAN+rVV10": {"geometry": {"about": "A bond here is a distance within 0.4 Å of the sum of two covalent radii, or 0.3 Å with H, and a partial one within about 0.7 Å.", "binding": "Its In is near enough to the surface's O for a long or partial bond.", "bonds_to_the_surface": {"adsorbate In (which had bonds to 3 C) to surface O (which had bonds to 2 Ti)": {"ang": [2.49], "bond_index_ICOBI": [0.22]}}, "height_of_its_lowest_C_over_the_outermost_O_ang": 1.52, "its_most_changed_bonds_free_and_adsorbed_ang": {"In–C": [[2.169, 2.223], [2.169, 2.196], [2.169, 2.158]]}, "angles_free_and_adsorbed_deg": {"at its bonded In": [[119.3, 120.0, 120.7], [113.9, 117.9, 123.6]]}, "largest_move_in_the_slab_but_for_H_ang": {"O": 0.11}, "shortest_distance_to_its_periodic_images_ang": 6.26}, "parts_of_the_energy_eV": {"straining_the_slab": 0.16, "straining_the_adsorbate": 0.16, "between_its_periodic_images_without_the_slab": 0.0, "joining_the_two_in_those_shapes": -1.37}, "rVV10's_term_within_the_whole_eV": -0.46, "bader_charges_e": {"net_on_the_adsorbate's_atoms": 0.04, "at_its_closest_bonds_before_and_after": {"adsorbate In (which had bonds to 3 C)": [1.23, 1.3], "surface O (which had bonds to 2 Ti)": [-1.04, -1.13]}}, "dipole_of_the_free_adsorbate_debye": 0.01, "shift_of_the_vacuum_level_on_adsorption_eV": -0.01, "other_relaxed_structures": [{"binding": "Its In is bonded to 1 O of the surface.", "closest_bonds": ["adsorbate In (which had bonds to 3 C) to surface O (which had bonds to 2 Ti), 2.45 Å"], "energy_from_the_same_zero_eV": -1.05}], "structure": {"about": "In Å, from the slab's nearest atom, with z along the outward normal.", "cell_ang": [[10.972, 0.0, 0.0], [3.312, 10.46, 0.0], [0.0, 0.0, 31.0]], "adsorbate": ["In 1.06 2.71 2.01", "C 1.91 4.74 1.85", "H 2.91 4.68 1.43", "H 1.98 5.12 2.87", "H 1.29 5.44 1.29", "C -1.11 2.61 1.54", "H -1.45 3.53 1.05", "H -1.71 2.49 2.45", "H -1.25 1.71 0.94", "C 1.91 1.15 3.23", "H 1.61 0.19 2.82", "H 3.00 1.22 3.23", "H 1.55 1.22 4.26"], "nearest_atoms_of_the_slab": ["O 0.00 0.00 0.00", "O -1.44 4.48 -1.13", "O 2.29 1.81 0.04", "Ti -1.91 2.60 -1.35", "O 0.94 6.21 -1.12", "O -2.40 0.73 -1.12", "O 4.74 3.48 0.03", "O 0.01 2.49 -1.20", "O 2.38 4.23 -1.18", "Ti 0.47 4.35 -1.43", "O -3.83 5.21 0.03", "Ti 2.84 6.09 -1.41", "Ti -1.20 -0.90 -1.05", "Ti 1.18 0.83 -1.09", "O -3.84 2.71 -1.07", "Ti 3.57 2.61 -1.05", "O -1.45 6.95 0.03", "O 4.76 5.98 -1.09", "Ti -2.64 6.09 -1.04", "O 0.93 8.71 0.02", "Ti -0.27 7.83 -1.04"]}}, "orbital_levels_from_the_vacuum_eV": {"about": "A thin slab's edges differ from a thick crystal's, and may be those of either face. An empty level within 1.2 eV of the vacuum is left out.", "r²SCAN+rVV10": {"clean_slab_over_the_whole_zone": {"highest_filled": -7.53, "lowest_empty": -5.3}, "free_adsorbate": {"highest_filled": -6.04, "lowest_empty": -1.29}, "clean_slab_on_the_mesh": {"highest_filled": -7.59, "lowest_empty": -5.22}, "with_the_adsorbate_on_the_mesh": {"highest_filled": -6.21, "lowest_empty": -5.2, "shares_of_those_on_the_adsorbate": [0.96, 0.0]}}, "HSE06": {"clean_slab_over_the_whole_zone": {"highest_filled": -8.26, "lowest_empty": -4.88}, "free_adsorbate": {"highest_filled": -6.61, "lowest_empty": -1.21}, "clean_slab_on_the_mesh": {"highest_filled": -8.33, "lowest_empty": -4.82}, "with_the_adsorbate_on_the_mesh": {"highest_filled": -6.72, "lowest_empty": -4.85, "shares_of_those_on_the_adsorbate": [0.96, 0.0]}}}, "notes_on_the_results": {"doubts": ["In the product from another start the highest filled level lies on the slab, and in HSE06 is 3.3 eV above that of the clean one, when both are counted from the vacuum on the slab's far side. That is close to the clean one's gap on the relaxations' mesh (3.5 eV), given that a transfer of charge also shifts the bands. So electrons have probably gone into the slab's conduction band. That energy may then depend more than usual on the coverage and the functional, and a self-trapped state, which could be lower, wasn't searched for."]}, "runs_below": "They are those on the slab with its adsorbate, and any that ran out of memory. The references' had like inputs, and are left out with their warnings. The first steps were stopped after six on purpose, which the DFT code can call a failure.", "run_times": ["relaxations with a learned potential, and not DFT (139 atoms): 43 s on one shared H100.", "search for poses with the learned potential PET-MAD-S 1.6.0 and D3 (139 atoms): 1,063 s on 16 vCPUs (Intel Xeon).", "r²SCAN+rVV10 first steps from several poses in the DFT code, 4 runs (139 atoms): 662 to 1,811 s each on 8 vCPUs (AMD EPYC).", "r²SCAN+rVV10 relaxation, 7 runs (139 atoms): 172 to 2,839 s each on 8 vCPUs (AMD EPYC, Intel Xeon).", "r²SCAN+rVV10 single point, 4 runs (139 atoms): 435 to 2,159 s each on 16 vCPUs (AMD EPYC, Intel Xeon).", "r²SCAN+rVV10 relaxation (139 atoms): 840 s on 16 vCPUs (AMD EPYC).", "rev-vdW-DF2 and RPBE single points (139 atoms): 262 s on 8 vCPUs (Intel Xeon).", "HSE06 single point, 2 runs (139 atoms): 30 to 248 s each on one H200.", "ωB97M-V single point, 2 runs (139 atoms): 72 to 1,713 s each on one H200.", "rev-vdW-DF2 and RPBE single points (139 atoms): 1,699 s on 16 vCPUs (AMD EPYC).", "r²SCAN+rVV10 single point (139 atoms): 3,063 s on 32 vCPUs (AMD EPYC)."]}